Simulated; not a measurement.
{"formula": "Y2Sc2Si2N", "space_group": "I4/mmm", "property": "electric field gradients and quadrupole couplings", "method": {"name": "r²SCAN", "program": "dft", "known_error": "In our tests on 74 crystals, none a known magnet or with a U, 83 quadrupole couplings lay typically 10% from the measured ones, but small ones can be far off, and in four salts with nearly degenerate d orbitals Fe's Mössbauer splittings were mostly 1.6 to 3 times too large."}, "notes": ["The gradients are for atoms at rest. Vzz is the tensor's principal value of largest size. A coupling is the size of eQVzz/h, for the isotope's tabulated quadrupole moment Q (Stone, IAEA, INDC(NDS)-0833, 2021).", "The gradients are those of the magnetic state, whose order, uneven filling of the orbitals or slight distortion can give a site a gradient or an asymmetry that the structure's symmetry forbids. Where it makes a site's atoms differ, the largest is given. An NQR line leaves out the hyperfine field of that order, which would split it."], "caution": "Some of these results are doubtful; see the notes after them.", "structure": {"cell": {"a": 4.279, "c": 15.11}, "sites": [["Y", "4e", 0, 0, 0.1678], ["Sc", "4c", 0, 0.5, 0], ["Si", "4e", 0, 0, 0.3677], ["N", "2a", 0, 0, 0]], "relaxed_in": "r²SCAN", "starting_structure": "a guess, made by putting other elements into another crystal's structure, and relaxing or resizing it with learned potentials"}, "values": {"sites": {"Y": {"Vzz_1e21_V_per_m2": -4.17, "asymmetry": 0.0}, "Sc": {"Vzz_1e21_V_per_m2": -9.17, "asymmetry": 0.15, "Vzz_axis": "at right angles to c (towards a neighbouring N)", "isotope": "45Sc", "quadrupole_coupling_size_MHz": 48.8, "highest_NQR_line_MHz": 10.4}, "Si": {"Vzz_1e21_V_per_m2": -0.64, "asymmetry": 0.0}, "N": {"Vzz_1e21_V_per_m2": 2.72, "asymmetry": 0.0, "isotope": "14N", "quadrupole_coupling_size_MHz": 1.35, "highest_NQR_line_MHz": 1.01}}}, "ground_state": {"method": "r²SCAN", "program": "dft", "energy_above_hull_meV_per_atom": 0, "magnetic_order": "ferromagnetic", "kind_of_order_is_decided_in_this_method": false}, "notes_on_the_results": {"notes": ["At Y, Si and N, a coarser mesh of k-points may change the gradient by up to a quarter, or by 0.04 × 10²¹ V/m² where it is small.", "The remaining notes are on the crystal's structure and ground state.", "The magnetic order is undecided, since the lowest states are too close to rank with confidence. DFT often gives a metal weak moments that the real one lacks, so this one's may not be real."]}, "run_times": {"this_property": ["r²SCAN single point with electric field gradients, 2 runs (7 atoms, spin-polarised): 23 s (3,087 k-points) and 40 s (1,728 k-points) on 16 vCPUs (AMD EPYC)."]}}